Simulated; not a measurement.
{"material": "amorphous Hf₆₈Te₃₂ oxide", "family": "optical oxide films and glasses", "design": {"base": "Hf", "second": "Te", "second_percent": 32, "third": null, "third_percent": 0, "fourth": null, "fourth_percent": 0}, "nominal_atomic_percent": {"Hf": 22.67, "O": 66.67, "Te": 10.67}, "method": "The learned potential PET-MAD-S 1.6 cooled 6 melts of about 102 atoms (starting temperature 4200 to 4500 K) at 93 to 98 K/ps, with its pressure corrected to DFT's, to 45% of their starting temperature, and then to 300 K in a few ps. r²SCAN+rVV10 then relaxed each glass's atoms and volume at 0 K. Springs kept the hot anions from pairing. So fast a quench leaves more disorder than a real glass has, and the composition may really crystallise or unmix. VASP then calculated the cells in r²SCAN+rVV10 at one k-point, without spin. A cell counts as relaxed if no force is over 0.15 eV/Å. A learned potential proposes how the ions follow a strain or a field, and directions in which it slides are pinned. That can leave one cell's modulus a fifth too high. The moduli are Voigt's averages, an upper bound. Neighbours are counted within 1.32 times the cation's usual distance to its three nearest anions, and their means are over the cations. The mean bond length averages each kind of bond's median. The formation energy is from the elements' crystals and molecules, whose runs had their own cutoff and k-meshes, with no correction. The electrons' responses are plain r²SCAN's. The spectrum is of independent electrons on a finer mesh, with the empty bands raised by HSE06's shift. Tauc's line is fitted where α is 30,000 to 200,000 per cm, and no gap is given where it ends well below the cells' lowest transitions. The index is at 633 nm, from ε∞ in a finite field, with that spectrum's dispersion.", "check_against_measurements": {"summary": "Against measurements on dense films and bulk glasses of oxides and oxynitrides, this method's mean error, and its root-mean-square error in a change, were: density 1% low and 5% (45 cases); Young's modulus 18% low and 21% (29 cases); index 1% high and 3% (34 cases); dielectric constant κ 3% low and 37% (76 cases); Tauc gap 13% low and 23% (31 cases, and 1 with no value). Over amorphous materials of all sorts, they were 1% high and 2% for 50 bond lengths, and 1% high and 13% for 53 coordination numbers. No formation energy or thermal conductivity was compared.", "properties": {"density": {"bar": "met", "least_change_taken_as_resolved": "12%"}, "Young's modulus": {"bar": "missed, with an error in a change of 21% (23% among films), against a bar of 11% and 64% for predicting no change", "least_change_taken_as_resolved": "26%"}, "refractive index": {"bar": "missed, with an error in a change of 4.1% among films, against a bar of 3.5% and 19% for predicting no change", "least_change_taken_as_resolved": "7%"}, "dielectric constant κ": {"bar": "missed, with an error in a change of 37% (45% among films), against a bar of 15% and 90% for predicting no change", "least_change_taken_as_resolved": "57%"}, "Tauc gap": {"bar": "missed, with an error in a change of 23%, against a bar of 9% and 39% for predicting no change", "least_change_taken_as_resolved": "26%"}, "mean bond length": {"bar": "missed, with an error in a change of 2.7% among films, against a bar of 2% and 22% for predicting no change", "least_change_taken_as_resolved": "4%"}, "mean coordination number": {"bar": "missed, with an error in a change of 13% (15% among films), against a bar of 10% and 69% for predicting no change", "least_change_taken_as_resolved": "17%"}}}, "density_g_per_cm3": {"mean": 7.628, "standard_error": 0.11, "cells": 6}, "youngs_modulus_gpa": {"mean": 86.114, "standard_error": 6.174, "cells": 6}, "refractive_index": {"mean": 2.059, "standard_error": 0.023, "cells": 4}, "static_dielectric_constant": {"mean": 16.784, "standard_error": 1.178, "cells": 4}, "tauc_gap_ev": {"mean": 4.147, "standard_error": 0.064, "cells": 4}, "mean_coordination": {"mean": 5.571, "standard_error": 0.058, "cells": 6}, "mean_bond_length_angstrom": {"mean": 2.067, "standard_error": 0.005, "cells": 6}, "formation_energy_ev_per_atom": {"mean": -2.863, "standard_error": 0.013, "cells": 6}, "reuss_lower_bound_on_youngs_modulus_gpa": 75.254, "neighbours": {"Hf": {"O": {"number": 6.333, "median_distance_angstrom": 2.104}}, "O": {"Hf": {"number": 2.153, "median_distance_angstrom": 2.104}, "Te": {"number": 0.633, "median_distance_angstrom": 1.941}}, "Te": {"O": {"number": 3.954, "median_distance_angstrom": 1.941}}}, "spectrum": {"note": "Near and below the gap it includes the defect states that so fast a quench leaves.", "photon_energy_ev": [3.1, 3.6, 4.1, 4.6, 5.1, 5.6, 6.1, 6.6, 7.1], "epsilon_2": [0.0, 0.004, 0.165, 0.224, 0.799, 1.662, 2.633, 3.563, 4.312]}, "notes_on_the_results": {"remarks": ["HSE06's highest filled and lowest empty levels at Γ, which may be a defect's, lie 4.28, 3.42, 4.09, 3.93 eV apart in the cells. It puts the six levels on each side of the gap 0.96 eV further apart, on average, than r²SCAN does.", "Tauc's line is fitted to the cells' mean r²SCAN spectrum of independent electrons, raised by that much, where α is 30,000 to 200,000 cm⁻¹. α first reaches 10,000 cm⁻¹ at 4.00 eV and 100,000 cm⁻¹ at 5.25 eV.", "The cells' own indices are 2.105, 2.042, 2.001, 2.086, and those cells' mean density is 7.552 g/cm³."]}, "run_times": ["melt and quench on the learned potential PET-MAD-S 1.6 (with VASP's single points, to correct its pressure), 6 runs (99 to 102 atoms): 5,411 to 10,144 s each on 4 vCPUs (Intel Xeon).", "r²SCAN+rVV10 relaxation in VASP, 6 runs (99 to 102 atoms): 263 to 749 s each on 16 vCPUs (AMD EPYC, Intel Xeon).", "r²SCAN response to a field in VASP, 4 runs (99 to 102 atoms): 736 to 3,347 s each on 16 vCPUs (AMD EPYC, Intel Xeon).", "r²SCAN+rVV10 force constants in VASP, 4 runs (99 to 102 atoms): 582 to 870 s each on 16 vCPUs (AMD EPYC, Intel Xeon).", "r²SCAN+rVV10 elastic constants in VASP, 6 runs (99 to 102 atoms): 529 to 1,197 s each on 16 vCPUs (AMD EPYC, Intel Xeon).", "HSE06 levels in VASP, 4 runs (99 to 102 atoms): 138 to 270 s each on 16 vCPUs (AMD EPYC, Intel Xeon).", "r²SCAN optical spectrum in VASP, 4 runs (99 to 102 atoms): 436 to 2,209 s each on 16 vCPUs (AMD EPYC, Intel Xeon).", "r²SCAN response to a field in VASP (again, by damped steps, as the Born charges had missed their sum rule) (102 atoms): 2,201 s on 16 vCPUs (AMD EPYC)."]}